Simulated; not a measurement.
{"material": "amorphous Hf₅₉Al₂₉Zr₁₂ oxide", "nominal_atomic_percent": {"Al": 10.16, "Hf": 20.67, "O": 64.97, "Zr": 4.2}, "how_its_cells_were_made": "The learned potential PET-MAD-S 1.6 cooled 6 melts of about 98 atoms (starting temperature 4100 to 4500 K) at 91 to 270 K/ps, with its pressure corrected to DFT's, to 45% of their starting temperature, and then to 300 K in a few ps. VASP, in r²SCAN+rVV10 without spin, then relaxed each glass's atoms and volume at 0 K. Springs kept the hot anions from pairing. So fast a quench leaves more disorder than a real glass has, and the composition may really crystallise or unmix.", "cell": "Number 3 of 6. One cell's values scatter about the glass's.", "atoms_in_the_cell": {"Al": 10, "Hf": 20, "O": 63, "Zr": 4}, "structure": {"method": "A learned potential's quench, last relaxed in r²SCAN+rVV10 by our DFT code.", "cubic_cell_side_angstrom": 10.512, "positions_angstrom": {"Al": [[7.83, 2.88, 4.91], [1.4, 7.98, 8.94], [4.55, 3.21, 1.6], [4.09, 9.59, 7.31], [4.24, 7.23, 8.38], [8.33, 2.52, 8.1], [6.54, 4.78, 6.98], [2.15, 1.68, 6.83], [7.59, 2.42, 0.51], [0.06, 6.88, 1.66]], "Hf": [[6.56, 10.01, 4.53], [0.59, 2.69, 1.28], [8.67, 9.94, 1.78], [8.3, 6.77, 9.49], [0.66, 5.14, 4.42], [8.25, 4.98, 1.98], [2.64, 10.03, 4.19], [6.75, 9.97, 9.14], [3.42, 6.8, 2.71], [2.71, 2.65, 3.68], [5.48, 1.83, 6.7], [9.96, 10.05, 8.12], [1.34, 10.06, 1.11], [2.66, 5.08, 0.2], [8.83, 7.54, 6.44], [0.54, 4.67, 8.29], [3.46, 4.52, 6.45], [3.48, 1.39, 9.79], [5.75, 4.51, 9.78], [6.4, 7.7, 1.31]], "O": [[10.22, 0.75, 1.57], [2.94, 8.47, 8.35], [2.18, 0.85, 2.58], [0.89, 9.25, 4.78], [6.66, 9.36, 2.52], [2.64, 4.43, 4.6], [8.58, 10.42, 3.75], [6.34, 3.53, 1.16], [7.39, 3.17, 9.43], [3.21, 9.02, 5.85], [5.6, 1.05, 8.69], [3.26, 0.66, 7.82], [7.33, 3.14, 6.72], [6.67, 1.53, 4.96], [7.65, 4.25, 3.81], [9.84, 3.25, 8.0], [4.46, 7.85, 1.38], [7.69, 0.69, 0.51], [4.57, 2.75, 3.26], [0.66, 3.37, 3.27], [2.61, 8.93, 2.49], [0.53, 9.27, 9.78], [4.28, 6.0, 9.63], [5.4, 8.59, 8.17], [7.37, 6.68, 2.76], [6.94, 5.9, 0.39], [9.43, 2.28, 5.15], [1.75, 6.42, 1.43], [0.57, 0.79, 7.16], [1.79, 1.25, 5.06], [1.9, 6.74, 4.12], [9.48, 6.14, 0.48], [7.21, 8.17, 5.21], [4.65, 10.28, 3.74], [5.73, 9.41, 0.15], [3.14, 10.05, 0.11], [2.16, 3.3, 7.68], [5.14, 3.83, 7.82], [1.56, 1.43, 10.44], [8.37, 0.77, 8.39], [0.93, 4.05, 10.27], [4.19, 5.19, 1.71], [3.62, 6.46, 6.9], [3.77, 2.4, 5.9], [9.03, 3.22, 1.21], [0.41, 8.24, 7.45], [8.04, 8.46, 0.32], [6.75, 5.77, 8.45], [7.71, 5.86, 6.13], [8.26, 8.52, 8.34], [9.13, 9.71, 6.27], [10.36, 8.64, 1.81], [5.46, 10.36, 6.33], [4.66, 1.41, 0.95], [9.53, 6.12, 8.1], [10.2, 6.81, 5.29], [1.62, 6.29, 9.27], [2.56, 3.35, 1.66], [4.8, 7.15, 4.04], [5.4, 4.85, 5.58], [1.33, 5.39, 6.47], [9.96, 5.73, 2.86], [4.03, 3.44, 10.19]], "Zr": [[4.51, 10.03, 1.67], [1.72, 7.57, 5.98], [10.15, 0.44, 5.07], [6.49, 6.27, 4.53]]}}, "density": {"method": "The volume that VASP's r²SCAN+rVV10 gave after the learned potential's quench.", "known_error": "It was 4% from the measured density (root mean square) in 45 oxide glasses and dense films.", "g_per_cm3": 7.45}, "thermal_conductivity": {"method": "Calculated by the harmonic theory of Allen and Feldman, in r²SCAN+rVV10 without spin, by our plane-wave PAW DFT code. That relaxed the cell's atoms again at its volume, to 0.003 eV/Å, and found its force constants by perturbation theory, at 500 eV and Γ. They were interpolated to 4×4×4 wavevectors, with the long-ranged forces of the Born charges. A mode's diffusivity sums its couplings to the others by the heat flux, and we gave that sum's delta function a Gaussian's standard deviation of 1.3 meV, which is four spacings of the lower half of the modes. The modes have Bose–Einstein statistics, and the structure is frozen at every temperature. Anharmonicity, the long free paths of sound waves, any electrons' heat and a film's interfaces are left out.", "known_error": "It usually reads low, and it failed its check on films. For about 55 bulk oxide glasses at room temperature, it gave a median 0.8 of the measured value, and 0.65 to 1.1 for eight in ten. About a quarter of those were measured as diffusivities, which we multiplied by our own heat capacities. For 19 oxide and nitride films the median was 0.8 too, but that range was 0.5 to 1.6, and it predicted the changes between one laboratory's films no better than assuming none. In–Zn and In–Ga–Zn oxides read 0.45 to 0.75, and no oxide of Hf or Zr could be checked. Other temperatures are nearly unchecked, and the cold values can be much lower still, as Si₃N₄'s was at 100 K.", "at_300_k_w_per_m_k": 0.842, "along_x_y_and_z_at_300_k_w_per_m_k": [0.882, 0.842, 0.803], "by_temperature_w_per_m_k": {"100 K": 0.38, "150 K": 0.544, "200 K": 0.673, "250 K": 0.77, "300 K": 0.842, "400 K": 0.934, "500 K": 0.986, "600 K": 1.02}}, "dielectric_response": {"method": "Perturbation theory in r²SCAN+rVV10 by our DFT code, on a shifted 2×2×2 mesh, with the ions' part from the harmonic modes at Γ. One soft mode can dominate that part in a cell.", "known_error": "These weren't themselves checked against measurements. In 356 oxide cells both constants were a median 2% above those of a method in VASP, whose static constant erred by about 25% against measured oxides. That one was 1.6 to 1.8 times too high for five of nine films with much La or Zr, and only 0.4 to 0.6 of the four highest measured constants, those of Nb₂O₅, SrTa₂O₆, LaLuO₃ and a bismuth borate.", "electronic_dielectric_constant": 4.01, "static_dielectric_constant": 15.8, "mean_born_charges_e": {"Al": 2.98, "Hf": 4.84, "O": -2.32, "Zr": 4.88}}, "notes_on_the_results": {"remarks": ["1 of the 6 melts showed Bragg peaks at first, and ended amorphous only when cooled again, faster."]}, "run_times": ["r²SCAN+rVV10 relaxation, perturbation theory with a field and Allen–Feldman sums in our DFT code (97 atoms): 566 s on 16 vCPUs (AMD EPYC)."]}